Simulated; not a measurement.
{"material": "amorphous As₃₃Se₆₇", "family": "infrared chalcogenide glasses", "design": {"base": "Se", "second": "As", "second_percent": 33, "third": null, "third_percent": 0, "fourth": null, "fourth_percent": 0}, "nominal_atomic_percent": {"As": 33.0, "Se": 67.0}, "method": "One cell of this glass, which learned potentials quenched from the melt and DFT then relaxed. One cell's values scatter about the glass's. The melts were cooled under a load, which was chosen to bring six trial glasses near their measured densities. So fast a quench leaves more disorder than a real glass has, and the composition may really crystallise or unmix. VASP then calculated the cells in r²SCAN+rVV10 at one k-point, without spin. A cell counts as relaxed if no force is over 0.15 eV/Å. A learned potential proposes how the ions follow a strain or a field, and directions in which it slides are pinned. That can leave one cell's modulus a fifth too high. The moduli are Voigt's averages, an upper bound. Neighbours are counted within 0.4 Å of the sum of their covalent radii but not across four-membered rings, and their means are over the atoms. The mean bond length averages each kind of bond's median. The formation energy is from the elements' crystals and molecules, whose runs had their own cutoff and k-meshes, with no correction. The electrons' responses are plain r²SCAN's. The spectrum is of independent electrons on a finer mesh, with the empty bands raised by HSE06's shift. Tauc's line is fitted where α is 100,000 to 400,000 per cm. The index is at 1550 nm, from that spectrum alone. The index leaves out the defects' absorption, below the Tauc gap or under 0.25 eV in r²SCAN. A nearly gapless cell's index can be a fifth from the others'.", "check_against_measurements": {"summary": "Against measurements on chalcogenide films and glasses, this method's mean error, and its root-mean-square error in a change, were: density 3% low and 4% (32 cases, and 1 with no value); Young's modulus 14% low and 20% (32 cases); index 7% high and 11% (18 cases); dielectric constant κ 4% high and 24% (8 cases, and 2 with no value); Tauc gap 22% low and 29% (27 cases). Over amorphous materials of all sorts, they were 1% high and 2% for 50 bond lengths, and 1% high and 13% for 53 coordination numbers. Between like materials the Tauc gap did no better than predicting no change. There were too few cases to judge dielectric constant κ. No formation energy or thermal conductivity was compared.", "properties": {"density": {"bar": "met", "least_change_taken_as_resolved": "10%"}, "Young's modulus": {"bar": "missed, with an error in a change of 20%, against a bar of 13% and 44% for predicting no change", "least_change_taken_as_resolved": "22%"}, "refractive index": {"bar": "missed, with an error in a change of 11%, against a bar of 3.5% and 22% for predicting no change", "least_change_taken_as_resolved": "13%"}, "mean bond length": {"bar": "missed, with an error in a change of 2.7% among films, against a bar of 2% and 22% for predicting no change", "least_change_taken_as_resolved": "4%"}, "mean coordination number": {"bar": "missed, with an error in a change of 13% (15% among films), against a bar of 10% and 69% for predicting no change", "least_change_taken_as_resolved": "17%"}}, "failed": {"Tauc gap, between like materials": "an error in a change of 29%, against a bar of 9% and 24% for predicting no change"}}, "atoms_in_the_cell": {"As": 32, "Se": 65}, "density_g_per_cm3": 4.34, "youngs_modulus_gpa": 14.386, "mean_coordination": 2.33, "mean_bond_length_angstrom": 2.418, "formation_energy_ev_per_atom": -0.024, "bulk_modulus_gpa": 11.946, "shear_modulus_gpa": 5.536, "failures": [], "structure_from_the_learned_potential": {"cubic_cell_side_angstrom": 14.127, "positions_angstrom": {"As": [[11.046, 11.984, 7.142], [6.469, 3.526, 2.033], [12.857, 9.068, 5.513], [7.032, 2.303, 9.781], [0.572, 6.178, 10.139], [10.103, 2.298, 0.659], [4.388, 6.421, 8.679], [8.237, 11.333, 12.467], [10.091, 2.382, 11.246], [13.073, 3.351, 10.816], [13.549, 13.432, 9.381], [5.323, 7.793, 12.038], [11.865, 13.763, 2.35], [8.96, 2.239, 4.248], [7.544, 8.728, 4.984], [13.481, 2.8, 3.768], [4.992, 0.643, 13.762], [0.852, 0.901, 6.554], [0.488, 9.743, 10.699], [12.357, 11.72, 11.978], [5.376, 7.207, 1.282], [7.746, 13.556, 5.918], [4.009, 11.153, 13.941], [13.491, 6.624, 2.498], [8.861, 6.262, 7.851], [12.933, 10.573, 1.455], [10.301, 5.869, 4.726], [4.659, 13.868, 4.202], [8.336, 13.16, 9.382], [3.856, 2.838, 8.91], [9.476, 9.648, 1.712], [1.77, 4.211, 1.724]], "Se": [[0.602, 9.047, 4.219], [3.521, 6.609, 10.915], [0.448, 11.138, 12.68], [11.244, 11.719, 14.097], [7.737, 9.138, 13.296], [6.548, 2.67, 4.29], [8.879, 7.908, 11.651], [8.863, 0.882, 2.227], [12.335, 1.377, 0.781], [10.222, 4.58, 6.764], [4.356, 3.267, 11.311], [8.418, 7.799, 2.891], [7.166, 6.623, 6.155], [0.92, 4.359, 11.706], [14.0, 12.63, 2.15], [13.053, 11.491, 5.94], [7.189, 11.965, 7.614], [9.85, 12.662, 5.14], [13.7, 4.786, 0.932], [3.352, 10.925, 6.039], [13.601, 8.116, 7.774], [1.728, 11.685, 7.63], [3.126, 7.701, 0.365], [2.814, 9.777, 1.43], [9.005, 1.08, 12.996], [5.988, 3.542, 8.037], [8.749, 1.212, 8.44], [0.888, 1.176, 8.997], [5.137, 8.914, 4.397], [6.581, 12.395, 4.153], [7.475, 12.414, 0.353], [2.713, 4.793, 8.083], [12.689, 5.848, 4.69], [11.035, 6.231, 1.286], [2.924, 9.729, 10.457], [14.033, 7.755, 11.89], [11.818, 0.057, 7.885], [11.619, 8.796, 8.841], [2.852, 12.225, 4.17], [8.396, 4.022, 10.734], [9.684, 4.195, 3.059], [3.324, 13.306, 0.675], [6.059, 5.973, 13.463], [11.248, 10.381, 3.192], [3.037, 1.864, 6.064], [2.95, 11.952, 9.601], [4.587, 0.156, 6.571], [3.218, 8.22, 7.543], [11.386, 3.973, 12.507], [9.856, 8.424, 7.351], [3.859, 7.287, 5.45], [3.329, 1.28, 12.109], [6.362, 13.703, 10.698], [10.928, 8.292, 0.251], [12.703, 5.13, 9.255], [4.473, 2.473, 1.112], [12.713, 14.104, 11.56], [6.959, 7.584, 10.232], [12.271, 0.826, 4.415], [0.02, 3.101, 6.115], [5.073, 5.356, 2.811], [1.352, 1.994, 2.73], [1.58, 5.801, 3.479], [6.232, 11.367, 11.135], [5.987, 10.801, 1.192]]}}, "structure_relaxed_by_dft": {"cubic_cell_side_angstrom": 14.23, "positions_angstrom": {"As": [[11.183, 11.884, 6.687], [6.73, 3.512, 1.923], [13.112, 9.118, 5.403], [6.919, 2.33, 9.884], [0.518, 6.446, 10.572], [9.998, 2.065, 0.296], [4.194, 6.394, 8.992], [8.428, 11.316, 12.255], [10.034, 2.636, 11.141], [12.989, 3.646, 11.124], [13.356, 13.578, 9.153], [5.528, 7.898, 12.247], [12.031, 13.835, 2.007], [9.352, 1.95, 3.882], [6.994, 9.126, 5.729], [13.672, 2.849, 3.54], [5.02, 0.775, 13.987], [0.934, 0.854, 6.476], [0.526, 10.011, 10.742], [12.378, 11.946, 11.76], [5.748, 7.334, 1.334], [7.934, 13.519, 5.83], [4.153, 11.316, 14.035], [0.153, 6.215, 3.699], [8.969, 6.861, 8.122], [12.904, 10.633, 0.907], [9.931, 5.488, 4.253], [4.713, 13.864, 4.34], [8.529, 13.388, 9.477], [3.645, 2.792, 9.258], [9.329, 9.707, 2.039], [1.866, 4.445, 1.347]], "Se": [[0.681, 8.624, 3.894], [3.551, 6.837, 11.294], [0.39, 11.599, 12.549], [11.195, 11.821, 13.849], [8.411, 9.046, 13.095], [7.084, 2.793, 4.198], [8.974, 7.977, 11.106], [8.929, 0.565, 1.925], [12.327, 1.369, 0.393], [9.881, 4.631, 7.613], [4.115, 3.324, 11.615], [8.456, 8.403, 3.919], [7.139, 6.832, 6.531], [0.605, 4.696, 12.244], [14.11, 12.583, 1.648], [13.374, 11.521, 5.623], [7.782, 11.971, 7.657], [9.925, 12.629, 4.733], [14.022, 5.723, 1.36], [2.986, 10.964, 6.044], [13.93, 8.253, 7.59], [1.567, 11.841, 7.772], [3.423, 7.764, 0.488], [2.92, 9.878, 1.365], [8.94, 1.0, 12.614], [5.725, 3.521, 8.219], [8.663, 1.361, 8.488], [0.497, 1.294, 8.846], [4.831, 8.709, 4.584], [6.573, 12.284, 4.257], [7.562, 12.371, 0.014], [2.447, 4.761, 8.519], [11.529, 5.088, 6.017], [11.445, 6.993, 3.119], [2.966, 10.011, 10.586], [14.169, 8.177, 12.169], [11.637, 14.117, 7.514], [11.891, 8.992, 8.55], [2.786, 12.367, 4.19], [8.224, 4.172, 10.733], [10.462, 3.733, 2.701], [3.601, 13.402, 0.945], [6.338, 6.058, 13.621], [11.44, 10.559, 2.875], [3.167, 1.763, 6.23], [2.98, 12.183, 9.609], [4.692, 0.008, 6.711], [3.084, 8.218, 7.837], [11.163, 4.115, 12.712], [10.266, 8.447, 6.917], [3.747, 7.07, 5.846], [3.18, 1.344, 12.523], [6.387, 13.543, 10.668], [10.217, 7.589, 1.203], [12.722, 5.487, 9.618], [4.597, 2.469, 1.459], [12.462, 0.095, 11.269], [6.785, 7.528, 10.208], [12.666, 0.735, 4.065], [0.301, 3.077, 5.826], [5.796, 5.512, 2.928], [1.232, 2.191, 2.1], [2.446, 5.472, 3.46], [6.411, 11.191, 10.879], [6.181, 10.743, 0.976]]}}, "run_times": ["melt and quench on a learned NEP in LAMMPS, and an anneal on PET-MAD-S 1.6, 6 runs (97 to 103 atoms): 703 to 1,156 s each on 4 vCPUs (AMD EPYC, Intel Xeon).", "r²SCAN+rVV10 relaxation in VASP, 6 runs (97 to 103 atoms): 411 to 2,178 s each on 16 vCPUs (AMD EPYC, Intel Xeon).", "r²SCAN response to a field in VASP, 3 runs (97 to 103 atoms): 2,157 to 2,661 s each on 16 vCPUs (AMD EPYC).", "r²SCAN+rVV10 force constants in VASP, 3 runs (97 to 103 atoms): 577 to 978 s each on 16 vCPUs (AMD EPYC, Intel Xeon).", "r²SCAN+rVV10 elastic constants in VASP, 6 runs (97 to 103 atoms): 636 to 1,660 s each on 16 vCPUs (AMD EPYC, Intel Xeon).", "HSE06 levels in VASP, 4 runs (97 to 103 atoms): 193 to 288 s each on 16 vCPUs (AMD EPYC).", "r²SCAN optical spectrum in VASP, 4 runs (97 to 103 atoms): 385 to 780 s each on 16 vCPUs (AMD EPYC, Intel Xeon).", "r²SCAN response to a field in VASP, with no result: 65 s on 16 vCPUs (Intel Xeon)."]}